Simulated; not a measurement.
{"formula": "SmCo4B", "space_group": "P6/mmm", "property": "plasma frequency and Fermi velocity", "method": {"name": "r²SCAN", "program": "Our DFT code and BoltzTraP2 26.3.1", "known_error": "In our tests on 28 metals, its plasma frequencies missed the measured ones by 13% in the median and were mostly too high, most of all in the magnets Fe and FeSn, at 1.7 and 2.6 times the measured."}, "notes": ["BoltzTraP2 interpolated the bands from 596 irreducible k-points. The sums over the Fermi surface are at 300 K, without spin–orbit coupling. The plasma frequency is Drude's, unscreened. All electrons are taken to have one mean free path λ, which isn't calculated. Correlations that make electrons heavier are left out.", "These are the figures of the magnetic order that is given, and can change much with that order.", "The remaining notes are on the crystal's structure and ground state.", "Sm is calculated as trivalent, with its 4f electrons held in the core, so their moment and levels are left out. Its PAW file is pslibrary's, regenerated with an added f projector that was set by agreement with VASP.", "r²SCAN puts the magnetic metals Cr, Fe and Co too low in energy beside many of their compounds, so one that has been made can seem unstable, most of all where that element is among its competing phases.", "r²SCAN can give a metal moments that are too large, or that the real one lacks, and can choose the wrong order."], "caution": "The crystal's structure or ground state is in some doubt; see the notes after the results.", "values": {"plasma_frequency_eV": 3.06, "rms_fermi_velocity_1e5_m_per_s": 3.01, "resistivity_times_mean_free_path_1e-16_ohm_m2": 18.4, "lowest_plasma_frequency_eV": 2.68, "highest_plasma_frequency_eV": 3.72, "resistivity_times_mean_free_path_along_best_axis_1e-16_ohm_m2": 16.5, "resistivity_times_mean_free_path_along_worst_axis_1e-16_ohm_m2": 19.5, "spin_polarisation_of_current_percent": 36}, "structure": {"cell": {"a": 5.067, "c": 6.77}, "sites": [["Sm", "1a", 0, 0, 0], ["Sm", "1b", 0, 0, 0.5], ["Co", "2c", "1/3", "2/3", 0], ["Co", "6i", 0.5, 0, 0.2867], ["B", "2d", "1/3", "2/3", 0.5]], "relaxed_in": "r²SCAN", "starting_structure": "a calculated one from the Materials Project"}, "ground_state": {"method": "r²SCAN", "program": "our DFT code", "energy_above_hull_meV_per_atom": 60, "magnetic_order_without_4f_moments": "ferromagnetic", "kind_of_order_is_decided_in_this_method": false}, "notes_on_the_results": {"notes": ["The plasma frequency is 2.68 eV in the ab plane and 3.72 along c, with a root mean square of 3.06.", "The resistivity times λ is 19.5 × 10⁻¹⁶ Ω m² in the ab plane and 16.5 along c, with a harmonic mean of 18.4.", "The mean plasma frequency is 2.52 eV for the majority spin and 1.74 eV for the minority spin, which add in squares. In these sums the two spins have 0.19 and 0.30 states per eV and atom, with root-mean-square velocities of 3.98 and 2.18 × 10⁵ m/s. With one relaxation time, the current's spin polarisation is 36%, in favour of the majority spin.", "The remaining notes are on the crystal's structure and ground state.", "The magnetic order is undecided, since no other order was obtained on this structure.", "A distortion to a lower symmetry strains the crystal by up to 1.4% and shifts atoms by up to 0.03 Å, which is averaged out in the structure that is given."]}, "run_times": {"this_property": ["Our DFT code, r²SCAN single point with band energies, 6 runs (12 atoms, 800 k-points, spin-polarised): from 33 s (bands at 90 k-points) to 2.1 min (bands at 298 k-points) on 16 vCPUs, summing to 6.0 min.", "BoltzTraP2, band interpolation and Boltzmann transport, 3 runs (12 atoms): from 7 s (18 bands, 90 irreducible k-points) to 10 s (19 bands, 596 irreducible k-points) on 4 vCPUs (Intel Xeon), summing to 25 s.", "Together these used 98 vCPU-minutes."]}}